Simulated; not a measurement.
{"material": "amorphous Lu₄₈Zr₄₅Ta₇ oxide", "nominal_atomic_percent": {"Lu": 17.17, "O": 64.22, "Ta": 2.5, "Zr": 16.1}, "how_its_cells_were_made": "The learned potential PET-MAD-S 1.6 cooled 6 melts of about 102 atoms (starting temperature 3700 to 4300 K) at 82 to 95 K/ps, with its pressure corrected to DFT's, to 45% of their starting temperature, and then to 300 K in a few ps. VASP, in r²SCAN+rVV10 without spin, then relaxed each glass's atoms and volume at 0 K. Springs kept the hot anions from pairing. So fast a quench leaves more disorder than a real glass has, and the composition may really crystallise or unmix.", "cell": "Number 3 of 6. One cell's values scatter about the glass's.", "atoms_in_the_cell": {"Lu": 17, "O": 65, "Ta": 3, "Zr": 16}, "structure": {"method": "A learned potential's quench, last relaxed in r²SCAN+rVV10 by our DFT code.", "cubic_cell_side_angstrom": 11.154, "positions_angstrom": {"Lu": [[1.83, 2.86, 10.56], [3.67, 5.04, 8.33], [7.12, 1.71, 1.8], [10.41, 2.97, 1.57], [3.05, 5.06, 4.78], [8.15, 5.32, 1.65], [3.57, 1.25, 1.65], [4.43, 4.51, 1.06], [10.42, 5.45, 4.72], [6.68, 5.22, 9.56], [0.0, 5.27, 9.03], [4.93, 2.2, 4.26], [8.32, 10.81, 7.16], [5.49, 1.76, 9.47], [2.91, 8.95, 1.9], [2.64, 7.92, 7.42], [0.87, 10.72, 7.12]], "O": [[3.8, 5.89, 2.83], [4.71, 4.93, 10.14], [6.44, 0.58, 7.79], [6.74, 9.6, 6.0], [10.71, 3.06, 4.99], [10.9, 3.52, 10.68], [10.81, 5.82, 6.89], [1.77, 1.18, 8.99], [0.26, 6.24, 0.31], [0.56, 11.13, 4.98], [2.97, 2.02, 3.54], [6.58, 0.62, 11.09], [10.45, 7.66, 4.95], [1.92, 6.62, 9.06], [9.31, 1.21, 8.41], [8.84, 1.27, 5.72], [2.25, 4.23, 1.05], [9.35, 7.0, 2.25], [3.92, 2.28, 10.91], [9.62, 3.84, 8.52], [6.57, 7.39, 9.27], [2.57, 7.34, 0.55], [3.96, 10.35, 0.51], [5.62, 6.91, 5.22], [1.27, 9.63, 0.27], [1.74, 10.45, 2.77], [0.49, 1.65, 2.6], [8.21, 8.78, 8.12], [5.36, 0.29, 2.49], [10.06, 1.11, 0.3], [4.99, 4.1, 5.18], [1.1, 5.15, 3.68], [1.71, 9.42, 8.84], [1.66, 8.99, 5.97], [7.0, 2.51, 3.92], [5.19, 2.82, 2.09], [7.18, 3.08, 9.52], [10.23, 9.77, 2.77], [2.33, 3.22, 5.77], [3.06, 6.08, 6.55], [8.44, 5.99, 10.64], [1.75, 0.95, 0.42], [0.55, 1.76, 6.88], [9.45, 4.19, 3.1], [10.37, 7.41, 9.06], [9.75, 8.89, 0.25], [6.12, 5.87, 1.36], [8.5, 3.97, 5.81], [7.19, 5.49, 3.7], [4.25, 11.08, 9.01], [8.08, 6.72, 6.43], [3.0, 0.59, 6.66], [7.54, 10.52, 2.33], [9.11, 1.53, 2.76], [4.61, 8.75, 7.4], [4.18, 2.88, 7.97], [7.28, 8.63, 0.54], [1.78, 3.86, 8.59], [8.33, 3.26, 0.79], [5.17, 0.23, 5.08], [5.88, 5.55, 7.56], [10.21, 9.71, 6.84], [4.94, 8.85, 2.77], [1.54, 7.78, 3.08], [7.35, 8.28, 3.37]], "Ta": [[8.83, 2.59, 4.25], [8.79, 8.74, 2.0], [2.46, 2.28, 7.42]], "Zr": [[9.81, 7.68, 6.94], [9.09, 2.49, 10.03], [0.58, 9.15, 4.24], [5.97, 10.17, 0.86], [8.46, 7.89, 10.05], [2.58, 10.82, 10.08], [6.23, 10.01, 3.92], [6.7, 5.1, 5.62], [5.73, 6.84, 3.17], [0.94, 7.84, 10.45], [0.18, 11.07, 1.42], [4.92, 10.75, 7.02], [9.87, 2.63, 6.97], [1.19, 1.77, 4.49], [6.46, 7.75, 7.25], [1.61, 6.01, 1.84]]}}, "density": {"method": "The volume that VASP's r²SCAN+rVV10 gave after the learned potential's quench.", "known_error": "It was 4% from the measured density (root mean square) in 45 oxide glasses and dense films.", "g_per_cm3": 7.2}, "thermal_conductivity": {"method": "Calculated by the harmonic theory of Allen and Feldman, in r²SCAN+rVV10 without spin, by our plane-wave PAW DFT code. That relaxed the cell's atoms again at its volume, to 0.003 eV/Å, and found its force constants by perturbation theory, at 500 eV and Γ. They were interpolated to 4×4×4 wavevectors, with the long-ranged forces of the Born charges. A mode's diffusivity sums its couplings to the others by the heat flux, and we gave that sum's delta function a Gaussian's standard deviation of 1 meV, which is four spacings of the lower half of the modes. The modes have Bose–Einstein statistics, and the structure is frozen at every temperature. Anharmonicity, the long free paths of sound waves, any electrons' heat and a film's interfaces are left out.", "known_error": "It usually reads low, and it failed its check on films. For about 55 bulk oxide glasses at room temperature, it gave a median 0.8 of the measured value, and 0.65 to 1.1 for eight in ten. About a quarter of those were measured as diffusivities, which we multiplied by our own heat capacities. For 19 oxide and nitride films the median was 0.8 too, but that range was 0.5 to 1.6, and it predicted the changes between one laboratory's films no better than assuming none. In–Zn and In–Ga–Zn oxides read 0.45 to 0.75, and no oxide of Hf or Zr could be checked. Other temperatures are nearly unchecked, and the cold values can be much lower still, as Si₃N₄'s was at 100 K.", "at_300_k_w_per_m_k": 0.772, "along_x_y_and_z_at_300_k_w_per_m_k": [0.739, 0.755, 0.823], "by_temperature_w_per_m_k": {"100 K": 0.385, "150 K": 0.531, "200 K": 0.64, "250 K": 0.718, "300 K": 0.772, "400 K": 0.839, "500 K": 0.875, "600 K": 0.897}}, "dielectric_response": {"method": "Perturbation theory in r²SCAN+rVV10 by our DFT code, on a shifted 2×2×2 mesh, with the ions' part from the harmonic modes at Γ. One soft mode can dominate that part in a cell.", "known_error": "These weren't themselves checked against measurements. In 356 oxide cells both constants were a median 2% above those of a method in VASP, whose static constant erred by about 25% against measured oxides. That one was 1.6 to 1.8 times too high for five of nine films with much La or Zr, and only 0.4 to 0.6 of the four highest measured constants, those of Nb₂O₅, SrTa₂O₆, LaLuO₃ and a bismuth borate.", "electronic_dielectric_constant": 4.16, "static_dielectric_constant": 17.6, "mean_born_charges_e": {"Lu": 3.72, "O": -2.45, "Ta": 5.69, "Zr": 4.92}}, "run_times": ["r²SCAN+rVV10 relaxation, perturbation theory with a field and Allen–Feldman sums in our DFT code (101 atoms): 811 s on 16 vCPUs (AMD EPYC)."]}